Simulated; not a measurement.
{"formula": "SrCu6Sb2", "space_group": "P4/mmm", "property": "Mössbauer parameters", "of": {"nucleus": "121Sb"}, "method": {"name": "r²SCAN", "program": "dft", "known_error": "In our tests its isomer shifts missed 16 measured ones by 0.5 mm/s on average, and its quadrupole couplings missed 83 measured ones of various elements, three of them Sb's, by 10% in the median."}, "notes": ["The parameters are for atoms at rest. Velocities are for the γ ray of 37.13 keV. The coupling is eQVzz, for the ground level's tabulated quadrupole moment Q of −543 mb (Stone, IAEA, INDC(NDS)-0833, 2021).", "The isomer shift is against InSb, from the density at the nucleus by a straight line that is fitted to the measured shifts of 16 sites. In our tests that line put InSb itself at +0.47 mm/s, and not at zero. How well it ranks similar crystals hasn't been tested.", "Spin–orbit coupling is left out, which can move the gradients at and beside Sb. In our tests it moved some heavy elements' by next to nothing, and Bi's in Bi₂Se₃ by over half."], "structure": {"cell": {"a": 4.274, "c": 8.957}, "sites": [["Sr", "1a", 0, 0, 0], ["Cu", "1b", 0, 0, 0.5], ["Cu", "1d", 0.5, 0.5, 0.5], ["Cu", "4i", 0, 0.5, 0.3552], ["Sb", "2h", 0.5, 0.5, 0.1906]], "relaxed_in": "r²SCAN", "starting_structure": "a calculated one from the Alexandria database"}, "values": {"sites": {"Sb": {"isomer_shift_mm_per_s": 0.58, "quadrupole_coupling_mm_per_s": -6.98, "Vzz_1e21_V_per_m2": 15.9, "asymmetry": 0, "Vzz_axis": "along c (towards a neighbouring Cu)"}}}, "ground_state": {"method": "r²SCAN", "program": "dft", "energy_above_hull_meV_per_atom": 75, "magnetic_order": "none"}, "notes_on_the_results": {"notes": ["By Löwdin's projections, Sb's valence shell holds 1.61 s and 3.96 p electrons, of which the p orbital along the axis of Vzz holds 1.20 electrons, and the two across it 1.38 each on average. These counts move charge from anions to cations, so they compare only between sites with like neighbours, and to about 0.03 electron. In our tests an imbalance of under 0.2 electron followed the gradient poorly. In a few test crystals an s electron was worth about −19 mm/s of shift, and a p electron +1."]}, "run_times": {"this_property": ["r²SCAN single point with electric field gradients (9 atoms, 2,352 k-points): 15 s on 16 vCPUs (AMD EPYC).", "r²SCAN single point with electric field gradients (9 atoms, 1,152 k-points): 37 s on 4 vCPUs (Intel Xeon).", "r²SCAN single point (9 atoms, 512 k-points): 31 s on 4 vCPUs (Intel Xeon).", "Together these used 8.5 vCPU-minutes."]}}